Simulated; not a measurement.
{"formula": "C19H11Cl2MnN3", "space_group": "P-1", "property": "relaxed structure and formation energy", "method": {"name": "r²SCAN+rVV10", "program": "dft", "known_error": "On molecular and organic crystals with hydrogen in our tests, none with a Hubbard U, it put 14 formation energies 0.1 eV per atom below their measured enthalpies, and made volumes 5% too small, on average. Its competing phases and elements may have used any of our builds. Put on one zero, their energies agreed within 0.13 meV per atom in nine of ten, but about one magnetic run in fifty ended in another state."}, "notes": ["The hull is built from a list of measured and predicted phases of these elements, in the same method. Most of those were relaxed by a learned potential and then loosely by DFT, which in a few left the potential's cell as it was.", "In our tests the cohesive energies of 22 transition metals missed by 0.4 eV per atom on average, and a compound carries its elements' errors in proportion.", "The formation energy leaves out zero-point energy, which matters with so much hydrogen.", "The cohesive energy is relative to free atoms, and not to free molecules.", "An organic compound can lie far above the hull and still keep, since its bonds change only over high barriers.", "The groups are judged by their atoms' distances, and leave out bonds to metals.", "A label such as C1 counts that element's sites, in the structure's order.", "The formation energy is relative to antiferromagnetic δ-Mn (lower in r²SCAN+rVV10 than its usual form), graphite, N₂ molecules, H₂ molecules and Cl₂ molecules.", "Our list of phases has no other structure of this formula, so none was compared.", "Without a U, the gap in r²SCAN+rVV10 of a compound with moments on an open d shell can be several times too narrow.", "r²SCAN+rVV10 can choose the wrong magnetic order, or give one to a crystal that really has none."], "caution": "Some of these results are doubtful; see the notes after them.", "values": {"formation_energy_eV_per_atom": -0.122, "energy_above_hull_meV_per_atom": 183, "cohesive_energy_eV_per_atom": 5.47, "band_gap_eV": 1.1, "gap_is_direct": false, "least_direct_gap_eV": 1.21, "density_g_per_cm3": 1.72, "volume_Å3_per_atom": 10.92, "magnetic_order": "ferromagnetic", "kind_of_order_is_decided_in_this_method": false, "net_moment_μB_per_formula_unit": 5.0, "covalent_groups_of_non_metals_per_formula_unit": {"C19H11N3": 1}, "dimensions_of_bonding": 0, "is_polar": false, "nearest_neighbours_Å": {"C–H": 1.08, "C–N": 1.32, "C–C": 1.36, "Mn–N": 2.16, "Mn–Cl": 2.32}, "neighbours": {"Mn": "3 N (1 at 2.16, 1 at 2.30 and 1 at 2.33 Å) and 2 Cl at 2.32 and 2.34 Å", "C1, C6, C11 and C14": "3 C at 1.40 to 1.43 Å", "C2, C4, C7 and C8": "1 N at 1.33 to 1.35 Å and 2 C at 1.41 to 1.43 Å", "C3, C5, C10, C13, C15, C16, C17, C18 and C19": "1 H at 1.08 to 1.09 Å and 2 C at 1.36 to 1.43 Å (C–C–C 119 to 122°)", "C9 and C12": "1 H at 1.08 to 1.09 Å, 1 N at 1.32 to 1.33 Å and 1 C at 1.40 Å (N–C–C 123°)", "N1, N2 and N3": "2 C at 1.32 to 1.35 Å (118 to 119° apart) and 1 Mn at 2.16 to 2.33 Å", "H1, H2, H3, H4, H5, H6, H7, H8, H9, H10 and H11": "1 C at 1.08 to 1.09 Å", "Cl1 and Cl2": "1 Mn at 2.32 to 2.34 Å"}, "lowest_mixture_of_other_formulas": [{"formula": "C", "share_of_atoms": 0.514}, {"formula": "Mn(NH3)2Cl2", "space_group": "C2/m", "share_of_atoms": 0.306, "formation_energy_eV_per_atom": -0.808, "structure_is_from": "the Materials Project"}, {"formula": "NH3", "space_group": "P2_13", "share_of_atoms": 0.111, "formation_energy_eV_per_atom": -0.365, "structure_is_from": "the Materials Project"}, {"formula": "CH4", "space_group": "I-43m", "share_of_atoms": 0.069, "formation_energy_eV_per_atom": -0.258, "structure_is_from": "the Materials Project"}], "energy_above_that_mixture_meV_per_atom": 183}, "structure": {"cell": {"a": 7.182, "b": 9.358, "c": 12.622, "alpha": 96.75, "beta": 97.06, "gamma": 108.69}, "sites": [["Mn", "2i", 0.0029, 0.21, 0.2604], ["C", "2i", 0.0244, 0.3438, 0.8055], ["C", "2i", 0.0509, 0.5009, 0.8066], ["C", "2i", 0.0945, 0.7599, 0.2855], ["C", "2i", 0.1361, 0.5466, 0.3635], ["C", "2i", 0.1183, 0.3013, 0.8974], ["C", "2i", 0.1761, 0.7069, 0.3726], ["C", "2i", 0.1654, 0.6138, 0.898], ["C", "2i", 0.2071, 0.4827, 0.451], ["C", "2i", 0.2213, 0.2681, 0.5172], ["C", "2i", 0.2297, 0.4088, 0.9839], ["C", "2i", 0.2562, 0.5678, 0.9869], ["C", "2i", 0.2732, 0.8647, 0.9799], ["C", "2i", 0.2908, 0.8025, 0.4712], ["C", "2i", 0.3162, 0.5809, 0.5475], ["C", "2i", 0.3299, 0.3558, 0.6166], ["C", "2i", 0.357, 0.7422, 0.5551], ["C", "2i", 0.3642, 0.6834, 0.075], ["C", "2i", 0.3711, 0.8315, 0.0719], ["C", "2i", 0.379, 0.5125, 0.6321], ["N", "2i", 0.0289, 0.4479, 0.2755], ["N", "2i", 0.1617, 0.3291, 0.4356], ["N", "2i", 0.1752, 0.7596, 0.8941], ["H", "2i", 0.1205, 0.8813, 0.2883], ["H", "2i", 0.0976, 0.1812, 0.8967], ["H", "2i", 0.1805, 0.1444, 0.5046], ["H", "2i", 0.2736, 0.9801, 0.9766], ["H", "2i", 0.297, 0.3737, 0.0535], ["H", "2i", 0.3196, 0.9246, 0.4796], ["H", "2i", 0.3715, 0.2967, 0.6792], ["H", "2i", 0.4407, 0.8156, 0.6303], ["H", "2i", 0.4387, 0.6548, 0.1454], ["H", "2i", 0.4491, 0.922, 0.1398], ["H", "2i", 0.4654, 0.5848, 0.7073], ["Cl", "2i", 0.2221, 0.0143, 0.7061], ["Cl", "2i", 0.2613, 0.1563, 0.1865]], "relaxed_in": "r²SCAN+rVV10", "before_relaxation": {"source": "a measured one from the Crystallography Open Database", "space_group": "P-1", "cell": {"a": 7.545, "b": 9.562, "c": 12.599, "alpha": 95.91, "beta": 97.55, "gamma": 110.33}, "sites": [["Mn", "2i", 0.0061, 0.2052, 0.2565], ["C", "2i", 0.0357, 0.3573, 0.8064], ["C", "2i", 0.0555, 0.5101, 0.8096], ["C", "2i", 0.0764, 0.7438, 0.2849], ["C", "2i", 0.1286, 0.5392, 0.3611], ["C", "2i", 0.1318, 0.3183, 0.8982], ["C", "2i", 0.1614, 0.6955, 0.372], ["C", "2i", 0.1652, 0.622, 0.9021], ["C", "2i", 0.2043, 0.4786, 0.4488], ["C", "2i", 0.2304, 0.2705, 0.5139], ["C", "2i", 0.2372, 0.4232, 0.9837], ["C", "2i", 0.2586, 0.5794, 0.9891], ["C", "2i", 0.2666, 0.8678, 0.9858], ["C", "2i", 0.2732, 0.7894, 0.4718], ["C", "2i", 0.3091, 0.5747, 0.5453], ["C", "2i", 0.3358, 0.3573, 0.6126], ["C", "2i", 0.342, 0.733, 0.554], ["C", "2i", 0.3625, 0.6939, 0.0767], ["C", "2i", 0.3654, 0.8369, 0.0755], ["C", "2i", 0.3765, 0.5088, 0.6285], ["N", "2i", 0.026, 0.4405, 0.2722], ["N", "2i", 0.1648, 0.327, 0.4323], ["N", "2i", 0.1703, 0.7652, 0.8995], ["H", "2i", 0.0954, 0.8458, 0.2883], ["H", "2i", 0.1206, 0.2184, 0.8985], ["H", "2i", 0.2045, 0.1671, 0.5046], ["H", "2i", 0.2681, 0.9655, 0.9862], ["H", "2i", 0.2987, 0.3941, 0.0414], ["H", "2i", 0.2987, 0.8927, 0.4798], ["H", "2i", 0.3782, 0.3119, 0.6673], ["H", "2i", 0.4123, 0.7976, 0.6177], ["H", "2i", 0.43, 0.6722, 0.1359], ["H", "2i", 0.4327, 0.9128, 0.1341], ["H", "2i", 0.4481, 0.5682, 0.6938], ["Cl", "2i", 0.2173, 0.0147, 0.7056], ["Cl", "2i", 0.2603, 0.1631, 0.1866]]}}, "measured": ["Measured at an unlisted temperature: a = 7.545 Å, b = 9.562 Å, c = 12.599 Å, α = 95.91°, β = 97.55° and γ = 110.33° (Inorganic Chemistry, 2005; COD 4309772). The relaxed volume is 5.7% smaller. In the measured cell, the relaxed fractional coordinates put every atom but H within 0.17 Å of its measured place, and every H within 0.34 Å. A measured place of H is often rough, above all where it was found with X-rays, which hardly see H and put it too near the atom that it is bonded to."], "notes_on_the_results": {"notes": ["DFT reaches this structure both by itself and after a learned potential has taken the relaxation's first steps. No distortion of lower symmetry was looked for, except any that an order of spins or orbitals brings, so the crystal may be unstable against one.", "Another state ties with parallel spins, which are shown by convention.", "Its volume ends 6% smaller than in the measured structure from which it began. The calculation leaves out thermal and zero-point expansion.", "The strongest bonds, judged by their lengths, form separate MnC₁₉N₃H₁₁Cl₂ groups, and the shortest contact between those is H–H at 2.36 Å. Between atoms other than H it is C–C at 3.26 Å.", "The magnetic order is undecided, since the lowest states are too close to rank with confidence. The spins lie 7.2 Å or more apart and hardly couple, so they would be paramagnetic at all but the lowest temperatures.", "The gap depends on the order: in r²SCAN+rVV10 and on the same k-points, another state, with opposed spins and no net moment, has a gap that is 0.08 eV wider.", "The band gap runs from the top of the valence bands at the zone-boundary point k = (0, 0.5, 0) in the majority spin to the bottom of the conduction bands at the zone-boundary point k = (0, 0, 0.5) in the other. The least direct gap within one spin lies at the zone-boundary point k = (0.5, −0.5, 0). Here k is in the reciprocal axes of the conventional cell."]}, "run_times": {"relaxation_and_ground_state": ["The learned potential PET-OMat, first guess at the structure, which DFT may not use (72 atoms): 55 s on 4 vCPUs (AMD EPYC).", "r²SCAN+rVV10 single point, 24 runs (spin-polarised): from 10 s (72 atoms, 18 k-points, light settings) to 39 s (144 atoms, 9 k-points, light settings) on 16 vCPUs, summing to 8.4 min.", "r²SCAN+rVV10 relaxation, 5 runs (spin-polarised): from 32 s (72 atoms, 12 k-points, 10 steps) to 2.8 min (72 atoms, 48 k-points, 14 steps) on 16 vCPUs, summing to 7.7 min.", "r²SCAN+rVV10 single point with band energies, 2 runs (72 atoms, 64 k-points, spin-polarised): 63 s (bands at 64 k-points) and 1.7 min (bands at 44 k-points) on 16 vCPUs.", "Together these used 5.1 vCPU-hours."]}}